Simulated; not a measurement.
{"formula": "CeRh", "space_group": "Cmcm", "property": "relaxed structure and formation energy", "method": {"name": "r²SCAN", "program": "dft", "known_error": "On alloys and other crystals with few anions or none in our tests, it missed measured formation enthalpies by 0.05 eV per atom and volumes by 1.5% on average."}, "notes": ["A learned potential took the relaxation's first steps, and DFT finished it. No distortion of lower symmetry was looked for, except any that an order of spins or orbitals brings, so the crystal may be unstable against one.", "The hull is built from a list of measured and predicted phases of these elements, in the same method. Most of those were relaxed by a learned potential and then loosely by DFT, which in a few left the potential's cell as it was.", "In our tests the cohesive energies of 22 transition metals missed by 0.4 eV per atom on average, and a compound carries its elements' errors in proportion.", "The states at the Fermi level are averaged over about 0.1 eV.", "The formation energy is relative to fcc Ce and fcc Rh.", "r²SCAN leaves the 4f electron of trivalent Ce at the Fermi level, which can make an insulator a metal. A partly filled 4f shell has several states in r²SCAN, and a calculation can end in one that is up to 0.1 eV per atom above the lowest."], "caution": "Some of these results are doubtful; see the notes after them.", "structure": {"cell": {"a": 3.818, "b": 11.509, "c": 3.941}, "sites": [["Ce", "4c", 0, 0.1368, 0.25], ["Rh", "4c", 0, 0.4035, 0.25]], "relaxed_in": "r²SCAN", "before_relaxation": {"source": "a calculated one from the Materials Project", "space_group": "Cmcm", "cell": {"a": 3.818, "b": 11.513, "c": 3.956}, "sites": [["Ce", "4c", 0, 0.1376, 0.25], ["Rh", "4c", 0, 0.4041, 0.25]]}}, "values": {"formation_energy_eV_per_atom": -0.794, "energy_above_hull_meV_per_atom": 0, "cohesive_energy_eV_per_atom": 5.5, "band_gap_eV": 0.0, "states_at_fermi_level_per_eV_per_atom": 1.53, "unenhanced_sommerfeld_coefficient_mJ_per_K2_per_mol_of_atoms": 3.61, "density_g_per_cm3": 9.32, "volume_Å3_per_atom": 21.64, "magnetic_order": "ferromagnetic", "kind_of_order_is_decided_in_this_method": false, "net_moment_μB_per_formula_unit": 0.31, "dimensions_of_bonding": 3, "is_polar": false, "nearest_neighbours_Å": {"Ce–Rh": 2.78}, "neighbours": {"Ce": "7 Rh (4 at 2.78, 1 at 3.07 and 2 at 3.29 Å) and 8 Ce (2 at 3.72, 4 at 3.78 and 2 at 3.82 Å)", "Rh": "7 Ce (4 at 2.78, 1 at 3.07 and 2 at 3.29 Å) and 2 Rh at 2.97 Å"}, "lowest_mixture_of_other_formulas": [{"formula": "Ce4Rh3", "space_group": "I-43d", "share_of_atoms": 0.583, "formation_energy_eV_per_atom": -0.693, "structure_is_by_analogy": true}, {"formula": "Ce2Rh3", "space_group": "Pmma", "share_of_atoms": 0.417, "formation_energy_eV_per_atom": -0.785, "structure_is_by_analogy": true}], "energy_above_that_mixture_meV_per_atom": -63}, "measured": ["Measurements find no magnetic order (quoted by Seifert et al., arXiv:2209.11246, 2022).", "Measured: Sommerfeld coefficient 6.35 mJ/(K²·mol of atoms) (extrapolated from above 6.5 K).", "Measured: Sommerfeld coefficient 6 mJ/(K²·mol of atoms).", "Measured: Sommerfeld coefficient 8.5 mJ/(K²·mol of atoms) (CrB type, low-temperature linear term).", "Measured: band gap 0 eV (a metal, no gap)."], "notes_on_the_results": {"notes": ["One compound that might be among its lowest competing phases, Ce₅Rh₄ (from the Materials Project, space group Pnma, with 36 atoms in its primitive cell), went uncalculated, so the energy above the hull may be too low.", "Another state ties with parallel spins, which are shown by convention.", "Learned potentials relaxed some other structures of this formula and put them higher, and DFT didn't calculate them. The nearest is in space group Pm-3m, and is estimated to lie about 130 meV per atom higher.", "The relaxed crystal is itself among the listed phases, one from the Materials Project, and the Materials Project or the COD lists a sample in its space group.", "The magnetic order is undecided, since the lowest states are too close to rank with confidence. DFT often gives a metal weak moments that the real one lacks, so this one's may not be real."]}, "run_times": {"relaxation_and_ground_state": ["r²SCAN single point, 9 runs: from 8 s (4 atoms, 378 k-points, light settings) to 4.0 min (8 atoms, 200 k-points, spin-polarised, light settings) on 4 vCPUs (AMD EPYC), summing to 12 min.", "r²SCAN single point, 2 runs (8 atoms, 270 k-points, spin-polarised, light settings): 25 to 44 s each on 16 vCPUs (AMD EPYC).", "r²SCAN relaxation, 4 runs (4 atoms): from 44 s (2,376 k-points, 6 steps) to 6.6 min (2,376 k-points, spin-polarised, 7 steps) on 16 vCPUs (AMD EPYC), summing to 12 min.", "r²SCAN single point with band energies (4 atoms, 2,376 k-points, bands at 375 k-points, spin-polarised): 2.1 min on 16 vCPUs (AMD EPYC).", "Together these used 5.0 vCPU-hours."]}}